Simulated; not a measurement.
{"formula": "C6H10Cl2N2O", "space_group": "P-1", "property": "spin–orbit splittings at the band edges", "method": {"name": "r²SCAN with spin–orbit coupling", "program": "dft", "known_error": "In our tests on 11 semiconductors with no atom heavier than tellurium, r²SCAN's split-off energies were typically 5% under the measured ones (in Carrier and Wei, arXiv:cond-mat/0403409), while its gaps are usually too narrow, and its spin splittings have had only one test against measurement (Sakano et al., arXiv:1205.3005)."}, "notes": ["The bands, and so the gap, were made self-consistent with spin–orbit coupling, with no atom moved.", "The crystal has an inversion, which with time reversal keeps every level twofold, so no band's spins are split.", "Coordinates of k are in the reciprocal axes of the conventional cell.", "The remaining notes are on the crystal's structure and ground state.", "In a crystal of molecules, the gap in r²SCAN+rVV10 was typically 35 to 45% narrower than by G₀W₀ in our tests."], "structure": {"cell": {"a": 4.825, "b": 7.841, "c": 11.904, "alpha": 71.62, "beta": 79.31, "gamma": 73.58}, "sites": [["C", "2i", 0.0117, 0.338, 0.2542], ["C", "2i", 0.0453, 0.4795, 0.1506], ["C", "2i", 0.1787, 0.3631, 0.8772], ["C", "2i", 0.2519, 0.6431, 0.6737], ["C", "2i", 0.4341, 0.3459, 0.8014], ["C", "2i", 0.4755, 0.4859, 0.6992], ["H", "2i", 0.1516, 0.2534, 0.9578], ["H", "2i", 0.1412, 0.808, 0.5082], ["H", "2i", 0.1653, 0.8301, 0.233], ["H", "2i", 0.2463, 0.4654, 0.0921], ["H", "2i", 0.2312, 0.9212, 0.5906], ["H", "2i", 0.2697, 0.8437, 0.087], ["H", "2i", 0.3229, 0.5268, 0.3592], ["H", "2i", 0.387, 0.1764, 0.2281], ["H", "2i", 0.4306, 0.937, 0.1558], ["H", "2i", 0.4914, 0.7788, 0.5251], ["O", "2i", 0.2189, 0.1823, 0.2906], ["N", "2i", 0.2824, 0.7961, 0.5691], ["N", "2i", 0.3408, 0.825, 0.1685], ["Cl", "2i", 0.1379, 0.2041, 0.5983], ["Cl", "2i", 0.2917, 0.8727, 0.8997]], "relaxed_in": "r²SCAN+rVV10", "starting_structure": "a measured one from the Crystallography Open Database"}, "values": {"r²SCAN_gap_without_the_coupling_eV": 3.79, "r²SCAN_gap_with_the_coupling_eV": 3.79, "valence_top_at": "zone-boundary point k = (0.5, 0, 0.5)", "conduction_bottom_at": "near k = (0.51, 0.51, 0.22)", "valence_spin_splitting_meV": 0, "valence_spin_splitting_coefficient_α_eV_Å": 0, "conduction_spin_splitting_meV": 0, "conduction_spin_splitting_coefficient_α_eV_Å": 0}, "ground_state": {"method": "r²SCAN+rVV10", "program": "dft", "energy_above_hull_meV_per_atom": 164, "magnetic_order": "none"}, "notes_on_the_results": {"notes": ["Without the coupling, neither edge is a threefold level that lies clear of the other bands, so no split-off energy is given."]}, "run_times": {"this_property": ["r²SCAN single point, 2 runs (42 atoms): 5 s (24 k-points) and 12 s (120 k-points) on 16 vCPUs (AMD EPYC).", "r²SCAN single point with band energies, 3 runs (42 atoms, 24 k-points): from 9 s (bands at 45 k-points) to 17 s (bands at 132 k-points) on 16 vCPUs, summing to 36 s.", "r²SCAN+SOC single point with band energies (42 atoms, 24 k-points, with a search for the band edges over many further k-points): 27 s on 16 vCPUs (Intel Xeon).", "Together these used 21 vCPU-minutes."]}}